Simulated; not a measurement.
{"formula": "MnSnF4", "space_group": "C2", "property": "magnetic ordering temperature, exchange couplings and magnons", "method": {"name": "r²SCAN+U+rVV10 (U = 1.7 eV on Mn) fit to collinear orders' energies, with a classical Monte Carlo", "program": "The DFT code and UppASD 6.0.2", "known_error": "On oxides and fluorides with a U it was mostly too low, and came within a quarter of the measured ordering temperature for 7 of 9 in our first test but only 1 of 11 in a second, where it gave 0.1 to 2 times the measured one, and it was far too high for a ferromagnetic iodide."}, "notes": ["The couplings are from the energies of collinear orders, with the relaxed crystal held. 15 runs were made, in cells of up to 24 atoms. The k-meshes have 24 to 48 points.", "The Curie–Weiss temperature is much rougher than an ordering temperature, and can have the wrong sign where couplings compete.", "A coupling's neighbours are the number of such pairs that an atom of its first site has, on average.", "With the same couplings, quantum spins S would have mean-field and Curie–Weiss temperatures (S + 1)/S times as large as these classical ones.", "With a U the couplings and magnons may still be too strong. Classical spins order too low, which can hide that in the temperature.", "An element's sites are numbered as they come in the structure.", "The values leave out spin–orbit coupling.", "The remaining notes are on the crystal's structure and ground state.", "In our tests on five chlorides and bromides, the gap in r²SCAN with a U was up to 1.5 eV too narrow. We have tested no fluoride, whose gap may be several eV too narrow.", "r²SCAN+U+rVV10 can choose the wrong magnetic order, or give one to a crystal that really has none."], "caution": "The crystal's structure or ground state is in some doubt; see the notes after the results.", "structure": {"cell": {"a": 13.244, "b": 5.507, "c": 5.222, "beta": 108.71}, "sites": [["Mn", "2a", 0, 0, 0], ["Mn", "2b", 0, 0.4553, 0.5], ["Sn", "4c", 0.2067, 0.5667, 0.2239], ["F", "4c", 0.0597, 0.7198, 0.296], ["F", "4c", 0.0808, 0.2432, 0.2954], ["F", "4c", 0.1328, 0.3985, 0.851], ["F", "4c", 0.1539, 0.8794, 0.9701]], "relaxed_in": "r²SCAN+U+rVV10 (U = 1.7 eV on Mn)", "starting_structure": "a calculated one from the Alexandria database"}, "values": {"curie_temperature_K": 21, "mean_field_temperature_K": 38, "curie_weiss_temperature_K": -41, "model_keeps_the_order": true, "magnon_bandwidth_meV": 4.1, "mean_spins_with_what_they_induce_μB": {"Mn1": 5.0, "Mn2": 5.0}, "chief_couplings": [{"pair": "Mn1–Mn2", "distance_Å": 3.62, "neighbours": 2, "spins": "opposed", "J_meV": -2.5}, {"pair": "Mn1–Mn2", "distance_Å": 3.98, "neighbours": 2, "spins": "opposed", "J_meV": -2.5}, {"pair": "Mn1–Mn2", "distance_Å": 6.3, "neighbours": 2, "spins": "opposed", "J_meV": -0.09}, {"pair": "Mn2–Mn2", "distance_Å": 5.22, "neighbours": 2, "spins": "parallel", "J_meV": -0.13}, {"pair": "Mn1–Mn1", "distance_Å": 5.51, "neighbours": 2, "spins": "parallel", "J_meV": -0.19}]}, "ground_state": {"method": "r²SCAN+U+rVV10", "program": "dft", "energy_above_hull_meV_per_atom": 37, "magnetic_order": "ferrimagnetic"}, "notes_on_the_results": {"notes": ["They are fitted to E = −Σ J e·e over pairs of unit vectors, so a positive J favours parallel spins. There are 7 couplings, out to 6.3 Å, which take in those of longer bonds. Of the couplings, 2 are too small to tell from none, and taken as none. The fit misses the energies by 0.03 meV per spin, where those energies span 10 meV per spin.", "All of one atom's couplings add up to: Mn1 +9.80, Mn2 +9.92 meV. In such a sum each counts as positive where it favours this order. In the model, parallel spins lie 10 meV per spin above this order, with the structure held.", "In the model this order is stable against every small turn, so no spiral, canting or other order lies lower.", "The magnons are from linear spin-wave theory without anisotropy, and long waves travel at 1.6 km/s in the fastest direction and 0.51 in the slowest.", "The remaining notes are on the crystal's structure and ground state.", "Another structure of this formula, one from Alexandria in space group P-1, lies 23 meV per atom below the crystal.", "Its opposed Mn moments are equal, as in an antiferromagnet, and it counts as ferrimagnetic only because no symmetry relates their sites."]}, "run_times": {"this_property": ["r²SCAN+U+rVV10 single point, 2 runs (12 atoms, 48 k-points, spin-polarised): 16 s each on 4 vCPUs (AMD EPYC).", "r²SCAN+U+rVV10 single point, 13 runs (24 atoms, spin-polarised): from 10 s (24 k-points) to 35 s (36 k-points) on 16 vCPUs, summing to 3.5 min.", "UppASD, classical Heisenberg Monte Carlo temperature scan with the model's ground state and spin waves (2 spins and 8 couplings per cell, supercells of some thousands of spins): 28 s on 16 vCPUs (AMD EPYC).", "Together these used 65 vCPU-minutes."]}}